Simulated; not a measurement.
{"formula": "CsRb(IO3)2", "space_group": "Pm", "property": "spin–orbit splittings at the band edges", "method": {"name": "r²SCAN with spin–orbit coupling", "program": "dft", "known_error": "In our tests on 11 semiconductors with no atom heavier than tellurium, r²SCAN's split-off energies were typically 5% under the measured ones (in Carrier and Wei, arXiv:cond-mat/0403409), while its gaps are usually too narrow, and its spin splittings have had only one test against measurement (Sakano et al., arXiv:1205.3005)."}, "notes": ["The bands, and so the gap, were made self-consistent with spin–orbit coupling, with no atom moved.", "The ground state's gap with the coupling is from another run, whose band edges were sought in another way.", "Coordinates of k are in the reciprocal axes of the conventional cell.", "The remaining notes are on the crystal's structure and ground state.", "The gap in r²SCAN is typically 20 to 30% too narrow, by our tests."], "structure": {"cell": {"a": 4.601, "b": 6.536, "c": 6.546, "beta": 90.66}, "sites": [["Cs", "1a", 0, 0, 0], ["Rb", "1b", 0.01, 0.5, 0.4919], ["I", "1a", 0.4836, 0, 0.4845], ["I", "1b", 0.5243, 0.5, 0.9802], ["O", "1a", 0.0921, 0, 0.5153], ["O", "1b", 0.9154, 0.5, 0.0204], ["O", "2c", 0.4899, 0.2889, 0.8019], ["O", "2c", 0.518, 0.2143, 0.3098]], "relaxed_in": "r²SCAN", "starting_structure": "a calculated one from the Open Quantum Materials Database"}, "values": {"r²SCAN_gap_without_the_coupling_eV": 3.29, "r²SCAN_gap_with_the_coupling_eV": 3.17, "valence_top_at": "near k = (0.48, 0.02, 0)", "conduction_bottom_at": "near k = (0.5, 0.06, 0)", "valence_spin_splitting_meV": 16, "valence_spin_splitting_coefficient_α_eV_Å": 0.27, "conduction_spin_splitting_meV": 120, "conduction_spin_splitting_coefficient_α_eV_Å": 0.98}, "ground_state": {"method": "r²SCAN", "program": "dft", "energy_above_hull_meV_per_atom": 3, "magnetic_order": "none"}, "notes_on_the_results": {"notes": ["Without the coupling, neither edge is a threefold level that lies clear of the other bands, so no split-off energy is given.", "Spins at the valence edge: the band's two branches lie 16 meV apart. The edge lies 0.035 Å⁻¹ from the zone-boundary point k = (0.5, 0, 0), where time reversal makes them meet, and 3.9 meV higher than the band there. Near that point they part by 2αk, with a linear coefficient α of 0.27 eV Å along [0 1 0], 0.22 along [1 0 0], and next to nothing at right angles to both. The spins circle round the point at right angles to k, in Rashba's pattern. Their component along any one axis makes up at most 60% of their squared length, with each direction of k weighted by its splitting squared. Rashba's pattern makes up 99% of the spins' squared length, with the same weights.", "Spins at the conduction edge: the band's two branches lie 115 meV apart. The edge lies 0.060 Å⁻¹ from the zone-boundary point k = (0.5, 0, 0), where time reversal makes them meet, and 30 meV lower than the band there. Near that point they part by 2αk, with a linear coefficient α of 0.98 eV Å along [0 1 0], 0.41 along [1 0 0], and next to nothing at right angles to both. The spins mix Rashba's pattern with Dresselhaus's. Their component along any one axis makes up at most 90% of their squared length, with each direction of k weighted by its splitting squared. But the spin–orbit field that splits the branches keeps less to one axis than the spins do, since they follow it more fully along some axes than along others. The field's share, which is the largest α² over the sum of α² along α's three principal axes, is 85%, and counts as the overall share. Rashba's pattern makes up 20% of the spins' squared length, with the same weights."]}, "run_times": {"this_property": ["r²SCAN+SOC single point with band energies (10 atoms, 48 k-points, with a search for the band edges over many further k-points): 19 s on 16 vCPUs (AMD EPYC)."]}}